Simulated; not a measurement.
{"formula": "Rb2GeP2", "space_group": "Ibam", "property": "effective masses", "method": {"name": "r²SCAN+rVV10 without spin–orbit coupling or phonons, as the bare bands' conductivity masses, averaged over each edge's carriers at 300 K", "program": "The DFT code and BoltzTraP2 26.3.1", "known_error": "In our tests against HSE06 with spin–orbit coupling, r²SCAN's mean masses were 8% off for the electrons of 12 semiconductors and 13% off for the holes of nine, which were mostly too light."}, "notes": ["A carrier's mass is the harmonic mean over directions.", "The distance to the next band is the least at one k-point, among the states within 0.1 eV of the edge.", "Coordinates of k are in the reciprocal axes of the conventional cell.", "The remaining notes are on the crystal's structure and ground state.", "The gap in r²SCAN+rVV10 is typically 20 to 30% too narrow, by our tests."], "values": {"electron_mass_mₑ": 1.1, "electron_masses_by_direction_mₑ": {"along c": 0.49, "along a": 1.8, "along b": 6.2}, "electron_density_of_states_mass_mₑ": 2.5, "effective_density_of_conduction_states_at_300_K_per_cm3": 1e+20, "conduction_bottom_at": "near k = (0, 0, 0.56)", "distance_to_the_next_conduction_band_eV": 0.0, "hole_mass_mₑ": 1.1, "hole_masses_by_direction_mₑ": {"along c": 0.58, "along b": 1.6, "along a": 3.1}, "hole_density_of_states_mass_mₑ": 1.3, "effective_density_of_valence_states_at_300_K_per_cm3": 3.8e+19, "valence_top_at": "zone-boundary point k = (0, 1, 0)", "distance_to_the_next_valence_band_eV": 0.49}, "structure": {"cell": {"a": 7.103, "b": 13.519, "c": 6.334}, "sites": [["Rb", "8j", 0.1613, 0.3538, 0], ["Ge", "4a", 0, 0, 0.25], ["P", "8j", 0.1645, 0.0957, 0]], "relaxed_in": "r²SCAN+rVV10", "starting_structure": "a calculated one, made by putting other elements into a structure from the Materials Project or the Crystallography Open Database and relaxing it with the learned potential PET-OMat"}, "ground_state": {"method": "r²SCAN+rVV10", "program": "dft", "energy_above_hull_meV_per_atom": 0, "magnetic_order": "none"}, "run_times": {"this_property": ["r²SCAN+rVV10 single point with band energies, 2 runs (10 atoms, 32 k-points): 5 s (bands at 1 k-point) and 10 s (bands at 40 k-points) on 4 vCPUs (AMD EPYC).", "r²SCAN+rVV10 single point with band energies, 5 runs (10 atoms, 32 k-points): from 9 s (bands at 248 k-points) to 12 s (bands at 263 k-points) on 16 vCPUs (AMD EPYC), summing to 50 s.", "BoltzTraP2, band interpolation and Boltzmann transport (10 atoms, 4 bands, 762 irreducible k-points): 16 s on 4 vCPUs (Intel Xeon).", "Together these used 15 vCPU-minutes."]}}